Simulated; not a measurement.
{"formula": "HfOS", "space_group": "P2_13", "property": "point defect", "of": {"defect": "Al on Hf's site"}, "method": {"name": "DD-RSH-CAM supercell at one k-point, with the atoms held where r²SCAN left them after a search in PBEsol, and corrected for its size", "program": "VASP 6.6.1, with our DFT code for the band gap and the permittivities, and pydefect 0.10.1 for the correction", "known_error": "Four deep acceptors' levels were 0.4 to 1.2 eV deeper than measured."}, "notes": ["Charges from +1 to −1 were calculated, in a supercell of 48 atoms whose images lie 9.8 Å apart. There, at one mean-value k-point, away from Γ, VASP relaxed seven defect structures with PBEsol, and then, with r²SCAN, the best at each charge that the defect held. A relaxation stops, often at its first step in the second functional, once it is predicted to gain under 4 meV more in the first or 8 meV in the second, and that gain is counted. One that runs out of steps may have up to 50 meV left. The size correction (after Kumagai and Oba) uses a static permittivity of 15.4.", "Only the nearest neighbours are listed, so longer bonds may be left out.", "The remaining notes are on the crystal's structure and ground state.", "The gap in r²SCAN is typically 20 to 30% too narrow, by our tests.", "With spin–orbit coupling a gap in r²SCAN is usually too narrow, so it needn't be nearer the real one than the gap without."], "caution": "The crystal's structure or ground state is in some doubt; see the notes after the results.", "values": {"host_band_gap_eV": 4.36, "stable_charges": [0, -1], "further_charges_may_be_stable": true, "transition_levels": [{"charges": "0/-1", "above_valence_band_eV": 0.72, "below_conduction_band_eV": 3.65}]}, "structure": {"cell": {"a": 5.681}, "sites": [["Hf", "4a", 0.32, 0.32, 0.32], ["O", "4a", 0.9048, 0.9048, 0.9048], ["S", "4a", 0.5812, 0.5812, 0.5812]], "relaxed_in": "r²SCAN", "starting_structure": "a calculated one from the Materials Project"}, "ground_state": {"method": "r²SCAN", "program": "our DFT code", "energy_above_hull_meV_per_atom": 0, "magnetic_order": "none"}, "notes_on_the_results": {"notes": ["VASP then ran DD-RSH-CAM on three of the defect's structures and on the perfect cell, with the atoms held. Those are the states that were stable in r²SCAN or might become so, and the hybrid hasn't tested any other charge. The valence-band top is the perfect cell's highest level, moved by r²SCAN's step from its k-point to the true top, and the gap of 4.4 eV is DD-RSH-CAM's by our DFT code. These values leave out spin–orbit coupling, which narrows the ground state's gap by 0.11 eV. DD-RSH-CAM's share of exact exchange falls from 100% at short range to 15% at long range, which is the inverse of the crystal's electronic permittivity, and is half way between at 0.3 Å. Where a band edge is made of d levels whose shell isn't full, DD-RSH-CAM's gap can be far too wide: by 1 to 3 eV in the monoxides from MnO to NiO (Liu et al., 2020, J. Phys.: Condens. Matter 32, 015502). In our tests it is 0.7 eV too wide in TiO₂, whose shell is empty, and in LiCoO₂, whose cobalt has no moment, it is 6.5 eV where HSE06 gives 4.2.", "As the Fermi level rises through the gap, the defect's charge goes from 0 to −1. (0/−1) lies 0.72 eV above the valence-band top and 3.65 eV below the conduction-band bottom. No positive state was found to be stable in the gap (but no starting structure put a second hole into the first one's distortion).", "Counting from the valence-band top, the study from r²SCAN's energies, in HSE06's gap of 4.0 eV, has (0/−1) at 0.83 eV. That puts (0/−1) 3.19 eV below HSE06's conduction-band bottom. That study's energy at a charge of 0 isn't plain r²SCAN's, whose self-interaction tends to spread a carrier. The trapped hole's energy is taken from its orbital, as calculated in the same structure without that carrier.", "At a charge of −1, it has 3 O at 1.88 Å and 1 S at 2.38 Å, where Hf had 3 O at 2.08 Å and 4 S at 2.57 to 2.71 Å (of which 3 S are now 2.97 Å away), and lies 0.3 Å off the site. At a charge of 0, with one unpaired electron and 62% of the atoms' spin on one S, it has 3 O at 1.93 Å and 3 S at 2.56 Å, where Hf had 3 O at 2.08 Å and 4 S at 2.57 to 2.71 Å (of which 1 S is now 2.99 Å away).", "With self-interaction taken out, the study in r²SCAN traps a hole 0.83 eV from the valence-band top, at a charge of 0. Methods can differ by half an eV or more on such a carrier, even on one structure.", "The remaining notes are on the crystal's structure and ground state.", "Learned potentials relaxed some other structures of this formula and put them higher, and DFT didn't calculate them, so one may still be lower."]}, "run_times": {"this_property": ["Our DFT code, r²SCAN DFPT permittivity and Born charges with their ground state (12 atoms, 54 k-points, further k-points of its own for the field's response): 22 s on 4 vCPUs (AMD EPYC).", "Our DFT code, RPA@r²SCAN dielectric matrix at one q-point with its ground state (12 atoms, 4 k-points, 765 empty bands, 150 eV screening cutoff): 10 s on 16 vCPUs (AMD EPYC).", "Our DFT code, DD-RSH-CAM single point (12 atoms, 32 k-points): 20 s on 16 vCPUs (AMD EPYC).", "Our DFT code, DD-RSH-CAM's screened stand-in single point with band energies (12 atoms, 32 k-points, bands at 2 k-points): 40 s on 16 vCPUs (AMD EPYC).", "Our DFT code, r²SCAN single point (12 atoms, 54 k-points): 14 s on 4 vCPUs (Intel Xeon).", "Our DFT code, HSE06 single point with band energies (12 atoms, 32 k-points, bands at 2 k-points): 25 s on 16 vCPUs (AMD EPYC).", "Our DFT code, r²SCAN single point with band energies (12 atoms, 5×5×5 k-mesh, bands at 4 k-points): 9 s on 4 vCPUs (AMD EPYC).", "Our DFT code, r²SCAN DFPT Γ-point phonons, permittivity and Born charges with their ground state (12 atoms, 54 k-points, further k-points of its own for the field's response): 19 s on 16 vCPUs (AMD EPYC).", "pydefect, finite-size charge corrections, 12 runs: 2 to 3 s each on 4 vCPUs, summing to 31 s.", "Its runs, timed or not, include those on the perfect crystal, and the semilocal search for the defect's structures."]}}